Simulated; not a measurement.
{"material": "amorphous Sn₀.₇Al₀.₃O₁.₈₅ on InGaAs₂", "family": "amorphous insulators on silicon, germanium and other cubic channels", "design": {"channel": "InGaAs2", "host": "Sn", "guest": "Al", "share": 0.3, "nitrogen": 0}, "what": "one cell of amorphous Sn₀.₇Al₀.₃O₁.₈₅", "formula": "Al12Sn28O74", "method": "Quenched from the melt with the learned potential PET-MAD, which also gave the vibrations, and relaxed with its cell in r²SCAN (our DFT code). The gap with vibrations is from one snapshot, so its difference from the gap at rest is noisy. A gap is at Γ. It passes over one filled level for every 20 anions, and up to as many empty ones that are spread over fewer than ten atoms. The optical permittivity is from r²SCAN in VASP.", "check_against_measurements": {"summary": "This method failed its check, against internal photoemission from one group on 12 channels and photoemission from seven groups on silicon. Between channels, a change in the insulator's conduction edge over the channel's valence edge was 0.68 eV off (root mean square), where 0.5 was allowed and predicting no change gives 0.70. A change of insulator was 0.69 eV off for electrons, against 0.64, and 0.87 for holes, against 0.92. Without silica, both were about twice as far off as predicting no change. Against internal photoemission, the conduction edges of insulators other than silica lay 0.5 eV too low on silicon, on average, and 0.5 eV too high on germanium. Barriers for holes were 0.7 eV too high on average, and Al₂O₃'s and HfO₂'s on silicon 0.9 to 2.3 eV too high. Nine of the alloy channels weren't compared, SiGe among them. The channel's gap, which the barrier for electrons subtracts, is unchecked, as are the density, the permittivity and the bonds.", "properties": {}}, "caveats": ["By our own rule, a cell is partly crystallised if its cations' strongest Bragg peak is over half a perfect crystal's. Glassy ones have 0.15 to 0.4 of it, and some lie between.", "The hybrid's gaps of these glasses can miss those of real films by about 2 eV either way. Silica's is 9.9 eV against a measured 8.9 (Afanas'ev and Stesmans, 2000)."], "quench_ps": 14.7, "partly_crystallised": false, "density_g_cm3": 5.339, "optical_permittivity_zz": 3.599, "gap_ev": {"r2scan": 1.972, "hse06": 3.031, "dielectric_dependent_pbe0": 4.039, "dielectric_dependent_pbe0_with_vibrations": 3.822}, "cations": {"Al": {"anions_around": 4.417, "median_bond_angstrom": 1.803}, "Sn": {"anions_around": 5.607, "median_bond_angstrom": 2.059}}, "largest_force_left_ev_angstrom": 0.021, "structure_from_learned_potential": {"lattice_angstrom": [[11.473, 0.0, 0.0], [0.0, 11.473, 0.0], [0.0, 0.0, 11.473]], "sites_fractional": [["Al", 0.8347, 0.4952, 0.4685], ["O", 0.4507, 0.5923, 0.9647], ["O", 0.993, 0.7239, 0.011], ["O", 0.4011, 0.7765, 0.7493], ["O", 0.4577, 0.6139, 0.2353], ["O", 0.4474, 0.8581, 0.9826], ["Al", 0.3529, 0.7776, 0.5857], ["Al", 0.8967, 0.5435, 0.1884], ["O", 0.3787, 0.084, 0.1721], ["Sn", 0.4169, 0.4598, 0.2999], ["O", 0.998, 0.8039, 0.354], ["O", 0.8018, 0.8444, 0.9801], ["Sn", 0.2034, 0.9321, 0.7732], ["Sn", 0.6811, 0.5415, 0.6754], ["O", 0.9322, 0.3821, 0.5005], ["O", 0.1213, 0.2688, 0.7939], ["O", 0.8203, 0.2664, 0.906], ["Sn", 0.1375, 0.6583, 0.9324], ["O", 0.0382, 0.4942, 0.9548], ["O", 0.3779, 0.8618, 0.1948], ["Sn", 0.6585, 0.2079, 0.9684], ["Al", 0.7258, 0.7888, 0.1974], ["O", 0.2952, 0.2793, 0.3123], ["O", 0.8218, 0.4972, 0.3144], ["Al", 0.4509, 0.8946, 0.8349], ["Sn", 0.2341, 0.5573, 0.4863], ["O", 0.5312, 0.264, 0.5431], ["O", 0.6298, 0.5016, 0.0937], ["O", 0.5899, 0.8007, 0.1345], ["O", 0.5094, 0.1009, 0.9824], ["O", 0.5828, 0.9233, 0.771], ["O", 0.6421, 0.0218, 0.2142], ["O", 0.3102, 0.629, 0.6307], ["O", 0.5303, 0.3298, 0.9381], ["Sn", 0.1275, 0.8611, 0.4726], ["Sn", 0.4267, 0.1945, 0.8537], ["O", 0.8192, 0.0765, 0.3617], ["O", 0.1898, 0.9976, 0.3668], ["O", 0.2142, 0.8114, 0.8909], ["Sn", 0.3941, 0.6001, 0.7873], ["Sn", 0.5109, 0.971, 0.1156], ["O", 0.0656, 0.583, 0.5049], ["Sn", 0.2421, 0.9715, 0.2], ["O", 0.3619, 0.3019, 0.7416], ["O", 0.573, 0.3856, 0.3287], ["O", 0.8773, 0.1206, 0.1463], ["Sn", 0.9, 0.2211, 0.4312], ["Al", 0.5058, 0.455, 0.024], ["O", 0.2458, 0.5198, 0.3113], ["O", 0.9265, 0.234, 0.71], ["Al", 0.0176, 0.1846, 0.1454], ["Sn", 0.4266, 0.7146, 0.1002], ["Sn", 0.6358, 0.8076, 0.5183], ["Sn", 0.3709, 0.3089, 0.5703], ["O", 0.4195, 0.3853, 0.1378], ["Sn", 0.7031, 0.4007, 0.207], ["O", 0.2421, 0.5301, 0.8557], ["O", 0.7302, 0.0473, 0.9835], ["Sn", 0.9943, 0.7684, 0.1789], ["Sn", 0.9911, 0.6287, 0.6514], ["Al", 0.8857, 0.7359, 0.894], ["O", 0.1634, 0.128, 0.157], ["Sn", 0.1622, 0.3687, 0.9331], ["O", 0.7187, 0.8012, 0.3569], ["O", 0.6733, 0.2425, 0.1355], ["O", 0.19, 0.3957, 0.1088], ["O", 0.6128, 0.1758, 0.7953], ["O", 0.4721, 0.8345, 0.5067], ["O", 0.7783, 0.9052, 0.5457], ["O", 0.0364, 0.252, 0.0043], ["O", 0.8532, 0.4338, 0.0918], ["O", 0.8353, 0.6074, 0.5771], ["O", 0.9878, 0.9824, 0.496], ["O", 0.8184, 0.0542, 0.747], ["O", 0.8321, 0.6805, 0.1748], ["O", 0.0264, 0.7986, 0.6073], ["Sn", 0.3038, 0.2476, 0.1413], ["O", 0.2393, 0.6457, 0.0826], ["O", 0.8052, 0.6038, 0.8655], ["Sn", 0.7519, 0.2325, 0.7096], ["Sn", 0.8597, 0.9131, 0.3851], ["O", 0.352, 0.019, 0.8138], ["O", 0.0263, 0.2282, 0.2996], ["O", 0.6934, 0.453, 0.5177], ["O", 0.9896, 0.47, 0.7309], ["O", 0.5243, 0.5027, 0.741], ["O", 0.7519, 0.2204, 0.5387], ["O", 0.2043, 0.395, 0.5684], ["O", 0.9717, 0.0184, 0.9595], ["O", 0.7539, 0.4067, 0.7559], ["O", 0.04, 0.5916, 0.207], ["O", 0.3927, 0.4656, 0.4744], ["Al", 0.6424, 0.3168, 0.4584], ["Sn", 0.9855, 0.1559, 0.8592], ["O", 0.7556, 0.2739, 0.3304], ["O", 0.6233, 0.6974, 0.6444], ["O", 0.1144, 0.8812, 0.1399], ["O", 0.0601, 0.0219, 0.7429], ["Sn", 0.1787, 0.1775, 0.3998], ["O", 0.2942, 0.2469, 0.965], ["Sn", 0.7288, 0.9367, 0.8467], ["Al", 0.7433, 0.1367, 0.2337], ["Sn", 0.8698, 0.4471, 0.902], ["Al", 0.8573, 0.9886, 0.0571], ["O", 0.2534, 0.7406, 0.4514], ["O", 0.2899, 0.1643, 0.528], ["O", 0.8421, 0.8249, 0.7659], ["O", 0.0523, 0.1964, 0.5223], ["Al", 0.1797, 0.5352, 0.1759], ["O", 0.2454, 0.8937, 0.6105], ["O", 0.0192, 0.6954, 0.8067], ["Sn", 0.053, 0.3368, 0.6366], ["Sn", 0.9225, 0.937, 0.6561], ["O", 0.8529, 0.8955, 0.1921]]}, "structure_after_r2scan": {"lattice_angstrom": [[11.525, -0.158, 0.048], [-0.158, 11.333, 0.126], [0.048, 0.126, 11.509]], "sites_fractional": [["Al", 0.8321, 0.4947, 0.4664], ["O", 0.4534, 0.5945, 0.9639], ["O", 0.9975, 0.7278, 0.0129], ["O", 0.3958, 0.7799, 0.7501], ["O", 0.4579, 0.6119, 0.2374], ["O", 0.4416, 0.8597, 0.987], ["Al", 0.3508, 0.7836, 0.586], ["Al", 0.8978, 0.5419, 0.1874], ["O", 0.3814, 0.0878, 0.1738], ["Sn", 0.4144, 0.4529, 0.2999], ["O", 0.9962, 0.8016, 0.3553], ["O", 0.8035, 0.8417, 0.9851], ["Sn", 0.2017, 0.9399, 0.7718], ["Sn", 0.6733, 0.5331, 0.6653], ["O", 0.9296, 0.3834, 0.4993], ["O", 0.1198, 0.2753, 0.7936], ["O", 0.8247, 0.2675, 0.9054], ["Sn", 0.1403, 0.6628, 0.9339], ["O", 0.0432, 0.4963, 0.9573], ["O", 0.38, 0.8612, 0.2008], ["Sn", 0.6604, 0.2075, 0.9669], ["Al", 0.7273, 0.7872, 0.1926], ["O", 0.2969, 0.2813, 0.3107], ["O", 0.8206, 0.4962, 0.3138], ["Al", 0.4462, 0.896, 0.839], ["Sn", 0.238, 0.5583, 0.4874], ["O", 0.5288, 0.2566, 0.5434], ["O", 0.6323, 0.5053, 0.0937], ["O", 0.5913, 0.8009, 0.1317], ["O", 0.5099, 0.0995, 0.9835], ["O", 0.5824, 0.9141, 0.7791], ["O", 0.6421, 0.0202, 0.2164], ["O", 0.3201, 0.6286, 0.6263], ["O", 0.5355, 0.3315, 0.9385], ["Sn", 0.1233, 0.8603, 0.4743], ["Sn", 0.4302, 0.1977, 0.8556], ["O", 0.8212, 0.0747, 0.3591], ["O", 0.1886, 0.9996, 0.3686], ["O", 0.2143, 0.8213, 0.8938], ["Sn", 0.3973, 0.6022, 0.7861], ["Sn", 0.5112, 0.971, 0.1187], ["O", 0.0717, 0.5792, 0.5208], ["Sn", 0.247, 0.9721, 0.2059], ["O", 0.363, 0.3005, 0.7408], ["O", 0.5698, 0.3778, 0.3258], ["O", 0.879, 0.1224, 0.1438], ["Sn", 0.8991, 0.2206, 0.4301], ["Al", 0.5104, 0.4578, 0.0218], ["O", 0.2444, 0.5195, 0.3143], ["O", 0.9258, 0.232, 0.7068], ["Al", 0.0204, 0.1871, 0.1464], ["Sn", 0.4257, 0.7135, 0.1018], ["Sn", 0.6293, 0.8109, 0.51], ["Sn", 0.371, 0.3057, 0.5706], ["O", 0.4224, 0.3857, 0.1357], ["Sn", 0.7012, 0.3996, 0.2056], ["O", 0.2439, 0.5345, 0.8553], ["O", 0.7303, 0.0457, 0.9835], ["Sn", 0.9951, 0.7698, 0.18], ["Sn", 0.9852, 0.6293, 0.6572], ["Al", 0.8905, 0.7373, 0.8984], ["O", 0.1638, 0.1281, 0.1592], ["Sn", 0.1656, 0.3723, 0.9332], ["O", 0.7167, 0.7991, 0.3532], ["O", 0.676, 0.2409, 0.1326], ["O", 0.1923, 0.3961, 0.1101], ["O", 0.6126, 0.1763, 0.7962], ["O", 0.4695, 0.8494, 0.5082], ["O", 0.776, 0.9015, 0.5436], ["O", 0.0392, 0.2526, 0.004], ["O", 0.8537, 0.4316, 0.0932], ["O", 0.8335, 0.6029, 0.5775], ["O", 0.9865, 0.9852, 0.4934], ["O", 0.8113, 0.0516, 0.7435], ["O", 0.8336, 0.6794, 0.1749], ["O", 0.0147, 0.7991, 0.6039], ["Sn", 0.3044, 0.2486, 0.1392], ["O", 0.243, 0.6466, 0.0828], ["O", 0.8115, 0.6026, 0.8728], ["Sn", 0.7517, 0.231, 0.706], ["Sn", 0.8605, 0.9102, 0.3841], ["O", 0.3538, 0.0232, 0.812], ["O", 0.027, 0.2304, 0.2988], ["O", 0.6902, 0.4472, 0.5116], ["O", 0.9841, 0.4675, 0.7365], ["O", 0.5226, 0.4994, 0.7462], ["O", 0.7501, 0.2147, 0.5364], ["O", 0.2058, 0.393, 0.5681], ["O", 0.9709, 0.0183, 0.9569], ["O", 0.7501, 0.405, 0.7518], ["O", 0.041, 0.5911, 0.2076], ["O", 0.3953, 0.4639, 0.4734], ["Al", 0.6397, 0.3084, 0.4543], ["Sn", 0.9861, 0.16, 0.8584], ["O", 0.7545, 0.2712, 0.3283], ["O", 0.6119, 0.6862, 0.6247], ["O", 0.1235, 0.8775, 0.144], ["O", 0.0572, 0.0242, 0.7413], ["Sn", 0.176, 0.1801, 0.4013], ["O", 0.2962, 0.2502, 0.9636], ["Sn", 0.728, 0.9308, 0.8513], ["Al", 0.7457, 0.1359, 0.2321], ["Sn", 0.8756, 0.447, 0.9025], ["Al", 0.8573, 0.99, 0.0567], ["O", 0.251, 0.7448, 0.4527], ["O", 0.2864, 0.1611, 0.5275], ["O", 0.8424, 0.8238, 0.7699], ["O", 0.0498, 0.2005, 0.5217], ["Al", 0.1798, 0.535, 0.1786], ["O", 0.2391, 0.8928, 0.6124], ["O", 0.0237, 0.6997, 0.8076], ["Sn", 0.0508, 0.3422, 0.6344], ["Sn", 0.9179, 0.9397, 0.6545], ["O", 0.8569, 0.8965, 0.1924]]}, "run_times": ["r²SCAN and HSE06 on the channel's crystal in our DFT code (8 atoms): 279 s on 16 vCPUs (AMD EPYC).", "melt, quench and vibrations of the glass with PET-MAD, 6 runs (114 atoms): 1,437 to 2,734 s each on 4 vCPUs (AMD EPYC, Intel Xeon).", "r²SCAN relaxation of the glass in our DFT code, 6 runs (114 atoms): 235 to 470 s each on 16 vCPUs (AMD EPYC, Intel Xeon).", "levels of the glass in our DFT code, once with HSE06 and twice with dielectric-dependent PBE0, 6 runs (114 atoms): 297 to 503 s each on 16 vCPUs (AMD EPYC, Intel Xeon).", "melt and quench of the insulator on the channel with PET-MAD, 10 runs (254 atoms): 632 to 1,002 s each on 16 vCPUs (Intel Xeon).", "r²SCAN relaxation of the stack in our DFT code, 10 runs (254 atoms): 338 to 625 s each on 16 vCPUs (AMD EPYC, Intel Xeon)."]}